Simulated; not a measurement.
{"formula": "Y4TiO4Se4", "space_group": "C2/m", "property": "refractive index and optical absorption", "method": {"name": "r²SCAN by independent particles, moved to HSE06's gap, without excitons, local fields, phonons or spin–orbit coupling", "program": "dft", "known_error": "In our tests on 54 crystals with direct gaps over 1.2 eV, it missed the refractive index measured below the gap by 3% on average, while Abbe numbers were about a quarter too high, and absorption near the edge was often only half the measured."}, "notes": ["The onsets share the error of HSE06's gap. In our tests on 150 semiconductors to which it gave 1 to 4 eV, HSE06 missed the measured gap by 0.3 eV on average, and was up to about 1 eV too narrow in ionic ones.", "Coordinates of k are in the reciprocal axes of the conventional cell."], "caution": "Some of these results are doubtful; see the notes after them.", "values": {"refractive_index_at_long_wavelengths": 2.66, "electronic_permittivity": 7.13, "refractive_index_at_589_nm": 2.34, "refractive_index_at_589_nm_by_polarisation": {"along b": 1.88, "at 10° from c": 2.52, "nearly perpendicular to the bc plane": 2.6}, "birefringence_at_long_wavelengths": 0.612, "birefringence_at_589_nm": 0.717, "abbe_number": null, "onset_of_direct_absorption_at_1_per_μm_eV": 1.32, "onset_above_band_gap_eV": 0.12, "onset_of_direct_absorption_at_10_per_μm_eV": 1.56, "direct_absorption_at_589_nm_per_μm": 7.2, "efficiency_of_an_ideal_solar_cell_0.5_μm_thick_by_direct_absorption_percent": 29.1}, "structure": {"cell": {"a": 15.686, "b": 3.719, "c": 9.623, "beta": 117.78}, "sites": [["Y", "4i", 0.2227, 0, 0.3284], ["Y", "4i", 0.4745, 0, 0.6688], ["Ti", "2a", 0, 0, 0], ["O", "4i", 0.0519, 0, 0.2223], ["O", "4i", 0.3173, 0, 0.59], ["Se", "4i", 0.1162, 0, 0.6332], ["Se", "4i", 0.3774, 0, 0.9837]], "relaxed_in": "r²SCAN", "starting_structure": "a guess, made by putting other elements into another crystal's structure, and relaxing or resizing it with learned potentials"}, "ground_state": {"method": "r²SCAN", "program": "dft", "energy_above_hull_meV_per_atom": 0, "magnetic_order": "none"}, "notes_on_the_results": {"notes": ["Every transition is moved up by 0.56 eV, which makes the least direct gap 1.30 eV, as in HSE06. The band gap in HSE06 is 1.19 eV, and without phonons nothing is absorbed between the two.", "The transition across r²SCAN's least direct gap, at a point near k = (1.2, 0, −0.28), is weak: its Kane energy 2|p|²/m is 0.14 eV, as a mean over polarisations. The first transition at that point whose mean Kane energy is 1 eV or more lies 0.31 eV higher.", "Some polarisation reaches 1 per μm at 1.30 eV, and at 2.32 eV all of them do, a spread of 1.02 eV. The first polarisation lies along b and the last along c, 90° apart.", "Up to 8 eV, the mean ε₂, smoothed, has peaks of 4.3 at 1.6 eV, 2.1 at 2.8 eV, 5.7 at 3.9 eV and 9.0 at 6.3 eV.", "Light of 589 nm lies above the direct gap, so the index there is the real part of a complex one, which we haven't tested and which can change fast with the wavelength. The mean index rises by 0.1443 from 656 to 486 nm, for an Abbe number of 9.3, which doesn't count, since the crystal absorbs at or near those wavelengths.", "The mean indices, the absorption, its onsets and the efficiency are from n and k averaged over the three principal polarisations, whose permittivities are the eigenvalues of the complex tensor. The electronic permittivity is the mean of those eigenvalues in the static limit, and so needn't be the mean index squared. At 589 nm the three polarisations have indices of 1.88, 2.52 and 2.60, and coefficients 4πk/λ of 15, 0.79 and 6.2 per μm. The onsets that are given for single polarisations are for linear ones, which needn't be these. Where the polarisations differ much, a real film or powder can be far from their mean, depending on its grains' size and orientation.", "Sunlight (AM1.5G) offers 40.3 mA/cm² above the band gap of 1.19 eV, of which a film 500 nm thick on a mirror, with no reflection at its front, absorbs 35.3 by direct transitions. With only the radiative loss of a perfect absorber with that gap, a film's efficiency would be 29.1%.", "The remaining notes are on the crystal's structure and ground state.", "At its size, the gap in r²SCAN is typically 20 to 40% too narrow, by our tests, and can be under half the real one."]}, "run_times": {"this_property": ["HSE06 single point with band energies (13 atoms, 81 k-points, bands at 9 k-points): 37 s on 16 vCPUs (AMD EPYC).", "r²SCAN single point with independent-particle optics, 2 runs (13 atoms, 144 k-points): 31 s (1 k-point for the optics, 44 empty bands) and 18 min (74 empty bands) on 4 vCPUs (AMD EPYC).", "Together these used 85 vCPU-minutes."]}}